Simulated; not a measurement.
{"formula": "TiTaPd", "space_group": "P4/nmm", "property": "Bader charges", "method": {"name": "r²SCAN, with Bader's analysis of the density", "program": "our DFT code", "known_error": "In our tests on over 100 crystals, our DFT code's and VASP's mean charges of an element differed by 0.01 e in the median, and by about 0.3 e at most, in perchlorates, where our DFT code's match a calculation with all the electrons."}, "notes": ["A Bader charge is not an oxidation state: in a salt it's usually smaller, and in an alloy it also counts how the atoms share the space.", "Our own script averages the atoms' charges, and gives any maximum of the density on a bond between two like atoms of a non-metal or metalloid to those atoms.", "Electrons between the atoms, as in an electride, count as an atom's unless the density has a maximum there.", "The values leave out spin–orbit coupling."], "caution": "Some of these results are doubtful; see the notes after them.", "structure": {"origin_choice": 2, "cell": {"a": 2.863, "c": 11.947}, "sites": [["Ti", "2c", 0.25, 0.25, 0.0803], ["Ta", "2c", 0.25, 0.25, 0.4072], ["Pd", "2c", 0.25, 0.25, 0.7638]], "relaxed_in": "r²SCAN", "starting_structure": "a calculated one from the Alexandria database"}, "values": {"mean_charges_e": {"Ti": null, "Ta": 0.49, "Pd": -1.12}, "mean_basin_volumes_Å3": {"Ti": 12.5, "Ta": 16.7, "Pd": 19.2}, "electrons_outside_the_atoms_per_formula_unit": null}, "ground_state": {"method": "r²SCAN", "program": "our DFT code", "energy_above_hull_meV_per_atom": 50, "magnetic_order": "none"}, "notes_on_the_results": {"notes": ["The density has maxima away from the nuclei, whose 0.15 electrons per formula unit belong to no atom.", "Some are so faint that a small change of the density could remove them. Ti has +0.79 e with them and about +0.64 without, so its charge is not settled."]}, "run_times": {"this_property": ["Our DFT code, r²SCAN single point with Bader charges (6 atoms, 864 k-points): 29 s on 4 vCPUs (AMD EPYC)."]}}